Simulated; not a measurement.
{"formula": "V4O3F9", "space_group": "C2", "property": "electronic permittivity and Born charges", "method": {"name": "HSE06 perturbation theory, with the ions held, on the structure from r²SCAN+U (U = 1 eV on V), in its magnetic order", "program": "dft", "known_error": "In our tests of HSE06 on 15 magnetic insulators, beside four in which it gave no value or didn't finish, the electronic permittivity was typically 6% from the measured one, and no crystal's mean error was much over 10%, except in two compounds of Eu, whose values were 20 and 51% too high."}, "notes": ["The indices and the reflectance, at normal incidence, hold well below the gap and above the vibrations, and the polarisability is by Clausius and Mossotti's relation. A single permittivity is a mean over directions, and the single index and the reflectance follow from the mean electronic permittivity. The principal indices are listed lowest first, and the birefringence is their spread.", "Tensors have x along a and y in the plane of a and b, and a Born tensor is that of the atom at its site's listed position, with a row for each direction of the field. An element's sites are numbered in the structure's order.", "The remaining notes are on the crystal's structure and ground state.", "In our tests on five chlorides and bromides, the gap in r²SCAN with a U was up to 1.5 eV too narrow. We have tested no fluoride, whose gap may be several eV too narrow.", "r²SCAN+U can choose the wrong magnetic order, or give one to a crystal that really has none.", "A U can give moments to a compound with one d electron that really has none, as it does the metal SrVO₃, and VO₂, whose ions really pair."], "caution": "Some of these results are doubtful; see the notes after them.", "structure": {"cell": {"a": 9.252, "b": 5.111, "c": 8.854, "beta": 108.22}, "sites": [["V", "4c", 0.1126, 0, 0.879], ["V", "4c", 0.1191, 0.4568, 0.3708], ["O", "2a", 0, 0.0741, 0], ["O", "4c", 0.0108, 0.2037, 0.2959], ["F", "2b", 0, 0.5856, 0.5], ["F", "4c", 0.0035, 0.6882, 0.201], ["F", "4c", 0.2388, 0.8999, 0.7473], ["F", "4c", 0.2434, 0.7855, 0.4485], ["F", "4c", 0.2465, 0.2929, 0.9499]], "relaxed_in": "r²SCAN+U (U = 1 eV on V)", "starting_structure": "a calculated one from the Materials Project"}, "values": {"electronic_permittivity": 3.82, "refractive_index": 1.95, "principal_refractive_indices": [1.766, 1.818, 2.245], "birefringence": 0.479, "reflectance_below_the_gap": 0.104, "electronic_polarisability_Å3_per_formula_unit": 23.0, "electronic_permittivity_tensor": [[3.95, 0, -0.84], [0, 3.12, 0], [-0.84, 0, 4.39]], "born_charges_e": [{"site": "V1", "mean": 2.23, "tensor": [[2.13, 0.69, 2.67], [0.04, 4.09, 0.1], [2.27, -0.79, 0.47]]}, {"site": "V2", "mean": 4.59, "tensor": [[4.19, -0.28, -1.11], [0.37, 4.11, -0.75], [0.4, 1.61, 5.46]]}, {"site": "O1", "mean": 1.89, "tensor": [[3.33, 0, -3.17], [0, -0.88, 0], [-4.57, 0, 3.22]]}, {"site": "O2", "mean": -1.41, "tensor": [[-0.76, -0.23, -0.06], [-0.7, -1.66, -0.52], [-1.17, -1.62, -1.82]]}, {"site": "F1", "mean": -1.65, "tensor": [[-2.12, 0, 1.37], [0, -0.68, 0], [1.95, 0, -2.14]]}, {"site": "F2", "mean": -1.2, "tensor": [[-0.52, 0.11, -0.18], [0.82, -2.05, 1.22], [-0.46, 0.73, -1.03]]}, {"site": "F3", "mean": -1.65, "tensor": [[-2.87, 0.22, 1.54], [0.5, -0.68, -0.37], [1.37, -0.13, -1.4]]}, {"site": "F4", "mean": -1.55, "tensor": [[-0.85, -0.37, -0.11], [-0.59, -1.51, -0.61], [-1.11, -1.61, -2.27]]}, {"site": "F5", "mean": -1.13, "tensor": [[-1.93, -1.98, -1.85], [-0.76, -1.52, -0.78], [0, 0.23, 0.05]]}]}, "ground_state": {"method": "r²SCAN+U", "program": "dft", "energy_above_hull_meV_per_atom": 5, "magnetic_order": "antiferromagnetic"}, "notes_on_the_results": {"notes": ["For one entry of the Born tensor of the site O1, r²SCAN+U gives 0.83 e and HSE06 gives 3.33 e. So large a difference is rare in our runs, and either calculation's Born charges may be far off, as may any figure that rests on them.", "Where the gap without exact exchange is narrow or closed, as it is here, HSE06's electronic permittivity can be far off.", "In HSE06, a Born charge on O is over +5 e in one direction, as in very few of our runs. So the electrons may be near an instability, and these values far off.", "The structure's stability wasn't tested in HSE06. In r²SCAN+U a vibration at Γ is imaginary, at 387i cm⁻¹."]}, "run_times": {"this_property": ["HSE06 single point (32 atoms, 25 k-points, spin-polarised): 10 min on 16 vCPUs (AMD EPYC).", "HSE06 DFPT permittivity and Born charges with their ground state (32 atoms, 25 k-points, further k-points of its own for the field's response, spin-polarised): 27 min on 32 vCPUs (Intel Xeon).", "Together these used 17 vCPU-hours."]}}